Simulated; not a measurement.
{"material": "amorphous SiO₂/largely crystalline HfO₂ with an oxide layer of 75% Li and 25% V", "family": "dipole layers between amorphous silica and largely crystalline hafnia", "design": {"dopant": "V", "codopant": "Li", "share": 75}, "added_cations_1e14_per_cm2": {"Li": 5.44, "V": 1.81}, "method": "Learned potentials made this structure. NEP89 quenched the two films, and PET-MAD relaxed them, and then, with every mass set to 25 u, melted the middle of the stack at 5000 K, held it at 3200 K for 4.5 ps, cooled it to 1400 K in 9 ps and then to 100 K, and relaxed it. r²SCAN at 500 eV (PAW, Γ point, dipole correction) then relaxed it for up to 12 steps, towards 0.12 eV/Å. Atoms tagged 0 stayed where the potentials put them, and those tagged 2 moved as one body. The undoped stacks' and crystalline oxides' values were calculated beforehand in the DFT code, with the same PAW files. A threshold shift is the vacuum step of a blank, which is the same stack with a layer of HfO₂, less this stack's.", "check_against_measurements": "This method missed its check: for six elements, differences between mean shifts were 0.32 V off, where 0.25 was allowed and predicting no change gives 0.44. That supports a large change's direction, and not its size. The other quantities are unchecked. No measured shift was compared for Li. No measured shift was compared for V.", "limits": "There is no silicon channel, gate metal or fixed charge, and the layer was put at the interface by hand. The potentials have no explicit long-range electrostatics. PET-MAD's energies favour large dipoles more than r²SCAN's do, so it probably exaggerates differences between layers. The slab's free faces can set its gap. The melt's height is fixed by an assumed volume for each oxide, which the added thickness mostly repeats.", "note": "This is one small glass. Its step scatters from glass to glass by 0.6 to 1.2 V, depending on the layer, so only the mean of many is a prediction. A state's shares are as the DFT code divides it among the atoms, and another division would give other shares.", "zero_of_the_shifts": "The blank only adds HfO₂ to HfO₂, which should shift nothing, yet its vacuum step lies 0.26 ± 0.05 V from that of the stack with no layer, for an unknown cause. So the zero of these shifts is unsure by about that much, and those from the blank were mostly more negative than the measured ones.", "threshold_shift_of_all_cells_V": {"mean": -0.813, "standard_error": 0.087, "cells": 126, "mean_from_the_stack_with_no_layer": -0.547}, "r2SCAN": {"vacuum_step_hafnia_less_silica_eV": -0.08, "slab_gap_eV": 2.233, "highest_filled_state_shares": {"Si": 0.0, "O": 0.95, "Hf": 0.05, "Li": 0.0, "V": 0.0}, "lowest_empty_state_shares": {"Si": 0.01, "O": 0.28, "Hf": 0.02, "Li": 0.01, "V": 0.69}, "threshold_shift_V": -1.464, "largest_force_left_eV_per_angstrom": 0.096, "dopants": {"Li": {"effective_coordination_number": 3.07, "oxygen_bond_angstrom": 1.932, "share_of_its_oxygens_on_Si": 0.39, "share_of_its_oxygens_on_Hf": 0.67}, "V": {"effective_coordination_number": 3.73, "oxygen_bond_angstrom": 1.71, "share_of_its_oxygens_on_Si": 0.12, "share_of_its_oxygens_on_Hf": 0.62}}, "Si_O_Si_bridges": 44, "oxygens_on_one_Si": 8, "O_O_bonds": 0}, "structure_from_the_learned_potentials": {"cell_angstrom": [10.5, 10.5, 28.0], "elements": "Si O Si Si Si O O O O Si O O Si O O O O O Si O O Si O O Si Si O Si O Si O O O O Si O O Si O Si O O O Si Si O Si Si Si O Si O O O Si O O O O O O O O Si O O O O O Si O O Hf O Hf O O O O O O Hf O O O Hf Hf O Hf O O Hf Hf Hf O O Hf O Hf O O Hf Hf Hf O Hf O O O Hf O O Hf Hf Hf O O O O O O Hf O O Hf O O O O O O O O O O Hf O O Hf Hf O O O O O Li O V O O V O O O Li Li O Li Li Li", "tags": "0000100111000100000111001101100111011011100001101100001110011011110010002212121222122121222221112111211221222211221221211221112222211111121111111111111111111111", "positions_angstrom": [[8.664, 9.329, 6.287], [10.185, 8.838, 6.226], [7.684, 6.596, 6.14], [7.259, 2.282, 8.566], [8.543, 7.914, 11.626], [2.057, 10.131, 6.208], [5.978, 1.662, 7.772], [1.877, 6.097, 11.632], [3.276, 8.289, 12.124], [2.914, 2.468, 9.054], [9.453, 3.037, 5.294], [3.985, 9.291, 7.684], [4.941, 5.082, 6.314], [9.889, 10.2, 9.552], [10.035, 4.465, 7.542], [1.264, 8.725, 8.272], [8.048, 9.364, 7.807], [1.68, 3.224, 8.34], [7.469, 8.053, 8.607], [3.796, 9.049, 15.636], [3.428, 7.463, 9.649], [2.192, 1.153, 11.512], [6.226, 5.941, 5.797], [8.746, 0.332, 5.677], [5.363, 4.424, 9.261], [2.446, 7.468, 10.964], [8.416, 2.32, 7.451], [8.871, 0.414, 10.621], [4.324, 3.184, 9.151], [5.539, 1.998, 6.227], [4.389, 0.881, 5.956], [9.746, 6.767, 11.725], [1.045, 8.237, 10.663], [7.696, 1.159, 9.752], [3.386, 0.126, 6.998], [2.532, 2.441, 10.633], [0.282, 5.153, 9.835], [2.026, 5.938, 6.161], [8.694, 9.581, 11.668], [4.313, 9.586, 11.87], [6.865, 3.73, 9.124], [6.88, 1.986, 5.304], [7.811, 8.13, 5.539], [4.512, 8.522, 8.985], [0.859, 4.606, 8.456], [9.452, 1.667, 11.492], [10.311, 2.588, 12.519], [1.22, 8.806, 6.65], [0.332, 5.575, 11.376], [5.347, 5.167, 10.66], [9.922, 4.499, 5.914], [8.8, 5.603, 5.518], [1.813, 5.718, 7.762], [5.887, 7.891, 8.466], [0.536, 7.01, 15.521], [0.076, 4.16, 12.143], [5.384, 9.487, 13.024], [4.932, 5.23, 7.917], [3.539, 5.602, 5.695], [1.702, 0.105, 10.384], [1.181, 1.696, 12.667], [0.9, 5.006, 5.397], [4.819, 9.478, 10.313], [0.828, 9.471, 9.645], [7.815, 7.747, 10.162], [7.501, 7.318, 12.731], [4.967, 3.49, 6.003], [1.839, 7.519, 5.908], [1.186, 5.545, 15.35], [8.409, 1.913, 5.88], [7.998, 6.759, 7.755], [3.024, 1.074, 8.241], [6.298, 5.254, 21.181], [7.41, 3.504, 20.89], [4.895, 10.41, 18.624], [10.131, 0.002, 20.693], [3.285, 0.478, 17.561], [7.741, 1.755, 22.704], [7.127, 3.301, 12.9], [4.932, 1.752, 22.656], [10.13, 3.497, 20.689], [3.634, 0.002, 22.279], [3.456, 6.374, 17.434], [2.162, 0.001, 20.887], [7.412, 0.006, 20.891], [1.97, 5.089, 17.366], [1.047, 1.751, 21.17], [0.764, 7.191, 17.159], [1.048, 8.752, 21.172], [2.49, 8.753, 22.702], [2.489, 1.754, 22.696], [8.886, 3.502, 22.277], [1.048, 5.25, 21.171], [9.684, 3.569, 18.583], [8.074, 3.373, 17.269], [6.116, 1.528, 18.98], [6.299, 8.756, 21.179], [9.453, 7.168, 15.183], [9.898, 7.095, 18.686], [8.733, 5.501, 18.251], [4.882, 0.004, 20.696], [2.26, 9.033, 17.103], [7.421, 1.479, 17.373], [8.886, 0.004, 22.279], [7.743, 5.253, 22.707], [1.988, 1.999, 17.415], [10.184, 1.753, 22.649], [4.933, 5.253, 22.655], [2.16, 7.002, 20.889], [6.296, 1.755, 21.18], [5.996, 0.004, 16.913], [4.694, 1.421, 14.737], [3.635, 7.001, 22.281], [3.632, 3.502, 22.279], [9.995, 10.441, 18.533], [10.129, 7.001, 20.689], [4.932, 8.751, 22.652], [2.546, 2.947, 15.558], [2.489, 5.252, 22.701], [8.751, 0.117, 16.861], [3.619, 8.701, 18.561], [8.888, 7.002, 22.28], [7.742, 8.758, 22.706], [0.851, 1.703, 19.046], [6.779, 4.888, 17.202], [4.356, 3.938, 13.74], [4.881, 7.002, 20.696], [10.184, 5.25, 22.646], [4.881, 3.502, 20.697], [2.161, 3.504, 20.884], [10.184, 8.747, 22.648], [2.908, 3.554, 18.114], [0.868, 0.027, 16.895], [6.44, 6.804, 16.643], [6.109, 8.748, 19.005], [5.364, 10.039, 15.009], [0.766, 5.251, 19.009], [7.41, 7.005, 20.896], [4.955, 7.109, 18.534], [7.548, 7.08, 14.808], [8.848, 1.676, 18.865], [8.837, 8.689, 18.501], [0.89, 8.858, 19.023], [0.414, 3.435, 17.018], [9.642, 2.763, 13.997], [6.345, 6.513, 11.27], [7.055, 8.915, 15.103], [7.874, 3.268, 14.331], [3.474, 0.45, 12.172], [5.98, 5.384, 18.959], [4.249, 3.04, 15.098], [5.299, 3.737, 16.353], [7.586, 4.91, 15.044], [7.291, 1.968, 15.219], [7.426, 9.036, 17.24], [0.697, 3.712, 15.092], [1.338, 8.329, 15.068], [10.025, 10.144, 15.584], [2.91, 8.232, 14.146], [5.349, 3.963, 12.156]]}, "structure_after_r2SCAN": {"cell_angstrom": [10.5, 10.5, 28.0], "elements": "Si O Si Si Si O O O O Si O O Si O O O O O Si O O Si O O Si Si O Si O Si O O O O Si O O Si O Si O O O Si Si O Si Si Si O Si O O O Si O O O O O O O O Si O O O O O Si O O Hf O Hf O O O O O O Hf O O O Hf Hf O Hf O O Hf Hf Hf O O Hf O Hf O O Hf Hf Hf O Hf O O O Hf O O Hf Hf Hf O O O O O O Hf O O Hf O O O O O O O O O O Hf O O Hf Hf O O O O O Li O V O O V O O O Li Li O Li Li Li", "tags": "0000100111000100000111001101100111011011100001101100001110011011110010002212121222122121222221112111211221222211221221211221112222211111121111111111111111111111", "positions_angstrom": [[8.664, 9.329, 6.287], [10.185, 8.838, 6.226], [7.684, 6.596, 6.14], [7.259, 2.282, 8.566], [8.579, 7.922, 11.602], [2.057, 10.131, 6.208], [5.978, 1.662, 7.772], [1.914, 6.12, 11.623], [3.359, 8.318, 12.09], [2.923, 2.476, 9.048], [9.453, 3.037, 5.294], [3.985, 9.291, 7.684], [4.941, 5.082, 6.314], [9.926, 10.234, 9.523], [10.035, 4.465, 7.542], [1.264, 8.725, 8.272], [8.048, 9.364, 7.807], [1.68, 3.224, 8.34], [7.469, 8.053, 8.607], [3.974, 9.149, 15.458], [3.436, 7.465, 9.641], [2.236, 1.157, 11.503], [6.226, 5.941, 5.797], [8.746, 0.332, 5.677], [5.372, 4.434, 9.261], [2.476, 7.497, 10.972], [8.416, 2.32, 7.451], [8.91, 0.43, 10.607], [4.334, 3.191, 9.152], [5.539, 1.998, 6.227], [4.389, 0.881, 5.956], [9.781, 6.772, 11.705], [1.073, 8.262, 10.675], [7.719, 1.176, 9.754], [3.386, 0.126, 6.998], [2.531, 2.45, 10.619], [0.301, 5.172, 9.83], [2.026, 5.938, 6.161], [8.748, 9.588, 11.635], [4.379, 9.625, 11.817], [6.869, 3.733, 9.109], [6.88, 1.986, 5.304], [7.811, 8.13, 5.539], [4.512, 8.522, 8.985], [0.859, 4.606, 8.456], [9.524, 1.673, 11.468], [10.381, 2.589, 12.501], [1.22, 8.806, 6.65], [0.374, 5.586, 11.373], [5.392, 5.206, 10.638], [9.922, 4.499, 5.914], [8.8, 5.603, 5.518], [1.813, 5.718, 7.762], [5.887, 7.891, 8.466], [0.701, 7.115, 15.354], [0.154, 4.159, 12.122], [5.54, 9.555, 12.871], [4.932, 5.23, 7.917], [3.539, 5.602, 5.695], [1.742, 0.104, 10.381], [1.24, 1.687, 12.668], [0.9, 5.006, 5.397], [4.827, 9.526, 10.249], [0.854, 9.486, 9.646], [7.846, 7.762, 10.144], [7.52, 7.329, 12.675], [4.967, 3.49, 6.003], [1.839, 7.519, 5.908], [1.351, 5.662, 15.115], [8.409, 1.913, 5.88], [7.998, 6.759, 7.755], [3.024, 1.074, 8.241], [6.512, 5.339, 20.982], [7.624, 3.59, 20.692], [5.068, 10.482, 18.447], [10.345, 0.087, 20.494], [3.436, 0.552, 17.409], [7.955, 1.84, 22.506], [7.401, 3.386, 12.749], [5.146, 1.837, 22.458], [10.344, 3.582, 20.49], [3.848, 0.087, 22.081], [3.712, 6.374, 17.219], [2.376, 0.086, 20.689], [7.626, 0.092, 20.692], [2.203, 5.138, 17.14], [1.26, 1.836, 20.971], [1.001, 7.249, 16.98], [1.262, 8.837, 20.974], [2.704, 8.838, 22.504], [2.703, 1.839, 22.497], [9.1, 3.587, 22.079], [1.262, 5.336, 20.972], [9.925, 3.598, 18.391], [8.347, 3.426, 16.998], [6.298, 1.605, 18.794], [6.513, 8.841, 20.98], [9.602, 7.261, 15.079], [10.118, 7.138, 18.495], [8.938, 5.546, 18.088], [5.096, 0.09, 20.498], [2.41, 9.151, 16.946], [7.58, 1.574, 17.2], [9.099, 0.089, 22.081], [7.957, 5.338, 22.508], [2.166, 2.092, 17.224], [10.398, 1.838, 22.45], [5.146, 5.338, 22.457], [2.374, 7.087, 20.69], [6.51, 1.84, 20.981], [6.145, 0.11, 16.73], [4.778, 1.537, 14.579], [3.849, 7.086, 22.082], [3.846, 3.587, 22.081], [10.165, 10.522, 18.342], [10.343, 7.086, 20.49], [5.146, 8.836, 22.454], [2.803, 3.249, 15.456], [2.703, 5.337, 22.503], [8.89, 0.187, 16.692], [3.824, 8.75, 18.333], [9.102, 7.087, 22.082], [7.956, 8.843, 22.508], [1.013, 1.826, 18.837], [7.052, 4.954, 17.102], [4.749, 4.17, 13.729], [5.095, 7.087, 20.497], [10.398, 5.335, 22.447], [5.095, 3.587, 20.499], [2.375, 3.589, 20.686], [10.398, 8.832, 22.45], [3.066, 3.61, 17.996], [1.019, 0.147, 16.703], [6.611, 6.864, 16.534], [6.311, 8.839, 18.798], [5.522, 10.159, 14.854], [0.984, 5.326, 18.795], [7.624, 7.09, 20.698], [5.171, 7.176, 18.332], [7.683, 7.162, 14.747], [9.017, 1.752, 18.687], [9.064, 8.736, 18.307], [1.112, 8.967, 18.803], [0.614, 3.506, 16.79], [9.769, 2.771, 13.995], [6.305, 6.608, 11.287], [7.2, 8.998, 14.964], [8.016, 3.33, 14.246], [3.533, 0.472, 12.142], [6.205, 5.457, 18.806], [4.512, 3.181, 15.017], [5.579, 3.699, 16.323], [7.734, 4.985, 14.914], [7.366, 1.987, 15.011], [7.598, 9.143, 17.118], [0.887, 3.846, 14.918], [1.469, 8.452, 14.897], [10.174, 10.28, 15.412], [3.081, 8.243, 14.082], [5.64, 4.012, 12.121]]}, "run_times": ["melt and quench of 2 cells with the learned potential PET-MAD, 64 runs (160 atoms): 2,052 to 5,844 s each on 4 vCPUs (AMD EPYC, Intel Xeon).", "r²SCAN relaxation, 127 runs (160 atoms): 99 to 671 s each on 16 vCPUs (AMD EPYC, Intel Xeon).", "HSE06 single point, 4 runs (160 atoms): 463 to 882 s each on 16 vCPUs (AMD EPYC, Intel Xeon)."]}